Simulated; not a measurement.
{"formula": "Ca5Ga2Sb6", "space_group": "Pbam", "property": "point defect", "of": {"defect": "As on Sb's site", "site": ["Sb", "4h", 0.1553, 0.0922, 0.5]}, "method": {"name": "r²SCAN+rVV10 supercell at one k-point, searched from several starting structures in PBEsol, corrected for its size, and set against HSE06's band edges", "program": "VASP 6.6.1, with our DFT code for the band edges and the permittivity, and pydefect 0.10.1 for the correction"}, "notes": ["An electron that might trap itself beside it wasn't sought. Only the nearest neighbours are listed, so longer bonds may be left out.", "The remaining notes are on the crystal's structure and ground state.", "The ground state's band edges weren't searched for again with spin–orbit coupling, so its gap with that may be too wide. The ground state's two gaps alone don't show whether spin–orbit coupling has inverted the bands."], "caution": "Some of these results are doubtful; see the notes after them.", "structure": {"cell": {"a": 12.056, "b": 13.959, "c": 4.439}, "sites": [["Ca", "2a", 0, 0, 0], ["Ca", "4g", 0.0914, 0.2475, 0], ["Ca", "4g", 0.1726, 0.516, 0], ["Ga", "4h", 0.1704, 0.7113, 0.5], ["Sb", "4g", 0.1624, 0.8219, 0], ["Sb", "4h", 0.0242, 0.4002, 0.5], ["Sb", "4h", 0.1553, 0.0922, 0.5]], "relaxed_in": "r²SCAN+rVV10", "starting_structure": "a calculated one from the Materials Project"}, "values": {"host_band_gap_eV": 0.37, "stable_charges": [0], "transition_levels": [], "formation_energy_with_fermi_level_at_valence_band_top_eV": {"0": 0.03}, "formation_energy_with_fermi_level_in_mid_gap_eV": 0.03, "growth_for_these_energies": {"favours_the_defect": "most", "chemical_potentials_from_elements_at_0_K_eV": {"As": -0.48, "Sb": -0.01}, "in_equilibrium_with": ["solid Ca₅Ga₂As₆ from the Materials Project"]}}, "ground_state": {"method": "r²SCAN+rVV10", "program": "our DFT code", "energy_above_hull_meV_per_atom": 0, "magnetic_order": "none"}, "notes_on_the_results": {"notes": ["Charges from +2 to −2 were calculated, in a supercell of 78 atoms whose images lie 12.1 Å apart. There, at one mean-value k-point, away from Γ, VASP relaxed 17 defect structures with PBEsol, and then, with r²SCAN+rVV10, the best at each charge that the defect held. A relaxation stops, often at its first step in the second functional, once it is predicted to gain under 4 meV more in the first or 8 meV in the second, and that gain is counted. One that runs out of steps may have up to 50 meV left. The size correction (after Kumagai and Oba) uses a static permittivity of 17 to 21 by axis, from our DFT code's perturbation theory with r²SCAN. That functional gives this crystal a direct gap of only 0.14 eV, so the permittivity is a rough one, from a coarse k-mesh that avoids the points of high symmetry. Of three sites it is on the one that is lowest at a charge of 0, by 0.13 and 0.13 eV in PBEsol. Its other charges were started only there, and on another site its levels may differ.", "Aligned by the mean electrostatic potential, HSE06's valence-band top lies 0.13 eV below r²SCAN+rVV10's, and its conduction-band bottom 0.14 eV above r²SCAN+rVV10's, whose gap is 0.09 eV with the supercell's settings. These values leave out spin–orbit coupling, which narrows the ground state's gap by 0.04 eV. Unless it is said below, a deep level stays put while those edges move, so its depth changes by that edge's shift.", "The defect is neutral at every Fermi level, with no level in the gap.", "At a charge of 0, it has 1 Ga at 2.50 Å and 6 Ca at 3.07 to 3.13 Å, where Sb had 1 Ga at 2.68 Å and 6 Ca at 3.18 to 3.22 Å.", "The remaining notes are on the crystal's structure and ground state.", "In r²SCAN+rVV10, a gap as narrow as this crystal's is often half the real one, or less."], "on_the_method": {"known_error": "This sort of defect wasn't checked systematically, but donors' levels deeper than 0.1 eV were 0.4 eV from measured ones on average, and anion vacancies' 0.6 eV; formation energies were 0.5 eV off for Schottky and Frenkel pairs, nearly all in halides, and a like calculation of neutral oxygen vacancies was 0.8 eV off."}}, "run_times": {"this_property": ["Our DFT code, r²SCAN single point (26 atoms, 12 k-points): 32 s on 4 vCPUs (AMD EPYC).", "Our DFT code, r²SCAN single point (26 atoms, 81 k-points): 24 s on 16 vCPUs (AMD EPYC).", "Our DFT code, r²SCAN single point with band energies, 4 runs (26 atoms, 40 k-points): from 21 s (bands at 7 k-points) to 43 s (bands at 71 k-points) on 16 vCPUs (AMD EPYC), summing to 1.8 min.", "Our DFT code, HSE06 single point with band energies, 3 runs (26 atoms, 12 k-points): from 6.2 min (bands at 3 k-points) to 8.9 min (bands at 6 k-points) on 32 vCPUs (AMD EPYC), summing to 22 min.", "Our DFT code, r²SCAN single point with band energies (26 atoms, 32 k-points, bands at 4 k-points): 18 s on 16 vCPUs (AMD EPYC).", "Our DFT code, r²SCAN DFPT permittivity and Born charges with their ground state (26 atoms, 12 k-points): 11 min on 16 vCPUs (AMD EPYC).", "Our DFT code, r²SCAN DFPT Γ-point phonons with their ground state (26 atoms, 12 k-points): 43 min on 16 vCPUs (AMD EPYC).", "pydefect, finite-size charge corrections, 12 runs: 2 to 3 s each on 4 vCPUs (AMD EPYC), summing to 30 s.", "Its runs, timed or not, include those on the perfect crystal, and any on an element, but not those behind its hull of competing phases."]}}